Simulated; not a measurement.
{"formula": "NaBr·H2O", "space_group": "Pmma", "property": "electric field gradients and quadrupole couplings", "method": {"name": "r²SCAN+rVV10", "program": "dft", "known_error": "In our tests on 74 crystals, 83 quadrupole couplings of various elements lay typically 10% from the measured ones, and within 25% four times in five, though small ones can be far off."}, "notes": ["The gradients are for atoms at rest. Vzz is the tensor's principal value of largest size. A coupling is the size of eQVzz/h, for the isotope's tabulated quadrupole moment Q (Stone, IAEA, INDC(NDS)-0833, 2021).", "Our tests had no ²H. Where water or a CH₃, NH₃ or NH₄ group turns, a measured coupling is an average, and can be far smaller.", "The remaining notes are on the crystal's structure and ground state.", "The gap in r²SCAN+rVV10 is typically 20 to 30% too narrow, by our tests."], "structure": {"cell": {"a": 6.748, "b": 4.202, "c": 5.442}, "sites": [["Na", "2a", 0, 0, 0], ["O", "2e", 0.25, 0, 0.2983], ["H", "4k", 0.25, 0.1807, 0.4108], ["Br", "2f", 0.25, 0.5, 0.7689]], "relaxed_in": "r²SCAN+rVV10", "starting_structure": "a calculated one, made by putting other elements into a structure from the Materials Project or the Crystallography Open Database and relaxing it with the learned potential PET-OMat"}, "values": {"sites": {"Na": {"Vzz_1e21_V_per_m2": -1.39, "asymmetry": 0.08, "isotope": "23Na", "quadrupole_coupling_size_MHz": 3.49, "highest_NQR_line_MHz": 1.74}, "O": {"Vzz_1e21_V_per_m2": -14.3, "asymmetry": 0.78, "isotope": "17O", "quadrupole_coupling_size_MHz": 8.83, "highest_NQR_line_MHz": 2.42}, "H": {"Vzz_1e21_V_per_m2": 3.8, "asymmetry": 0.13, "isotope": "2H", "quadrupole_coupling_size_MHz": 0.263, "highest_NQR_line_MHz": 0.205}, "Br": {"Vzz_1e21_V_per_m2": -3.67, "asymmetry": 0.2, "Vzz_axis": "along a", "isotope": "79Br", "quadrupole_coupling_size_MHz": 27.4, "highest_NQR_line_MHz": 13.8}}}, "ground_state": {"method": "r²SCAN+rVV10", "program": "dft", "energy_above_hull_meV_per_atom": 6, "magnetic_order": "none"}, "notes_on_the_results": {"notes": ["By Löwdin's projections, Br's p orbital along the axis of Vzz holds 1.93 electrons, and the two across it 1.89 each on average. These counts move charge from anions to cations, so they compare only between sites with like neighbours, and to about 0.03 electron. In our tests an imbalance of under 0.2 electron followed the gradient poorly."]}, "run_times": {"this_property": ["r²SCAN+rVV10 single point with electric field gradients (10 atoms, 240 k-points): 16 s on 4 vCPUs (Intel Xeon).", "r²SCAN+rVV10 single point (10 atoms, 240 k-points): 23 s on 4 vCPUs (Intel Xeon).", "Together these used 2.6 vCPU-minutes."]}}